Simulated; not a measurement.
{"formula": "C14H17N3O4S", "space_group": "P-1", "property": "relaxed structure and formation energy", "method": {"name": "r²SCAN+rVV10", "program": "dft", "known_error": "On molecular and organic crystals with hydrogen in our tests, none with a Hubbard U, it put 14 formation energies 0.1 eV per atom below their measured enthalpies, and made volumes 5% too small, on average. Its competing phases and elements may have used any of our builds. Put on one zero, their energies agreed within 0.13 meV per atom in nine of ten, but about one magnetic run in fifty ended in another state."}, "notes": ["The hull is built from a list of measured and predicted phases of these elements, in the same method. Most of those were relaxed by a learned potential and then loosely by DFT, which in a few left the potential's cell as it was.", "The formation energy leaves out zero-point energy, which matters with so much hydrogen, and in our tests those of compounds rich in N–H bonds lay 0.06 to 0.19 eV per atom below their measured enthalpies.", "The cohesive energy is relative to free atoms, and not to free molecules.", "An organic compound can lie far above the hull and still keep, since its bonds change only over high barriers.", "The groups are judged by their atoms' distances, and leave out bonds to metals.", "A label such as C1 counts that element's sites, in the structure's order.", "The formation energy is relative to graphite, H₂ molecules, O₂ molecules, N₂ molecules and orthorhombic S₈.", "Our list of phases has no other structure of this formula, so none was compared.", "In a crystal of molecules, the gap in r²SCAN+rVV10 was typically 35 to 45% narrower than by G₀W₀ in our tests."], "values": {"formation_energy_eV_per_atom": -0.228, "energy_above_hull_meV_per_atom": 229, "cohesive_energy_eV_per_atom": 4.75, "band_gap_eV": 2.18, "gap_is_direct": false, "least_direct_gap_eV": 2.25, "density_g_per_cm3": 1.5, "volume_Å3_per_atom": 9.15, "magnetic_order": "none", "covalent_groups_of_non_metals_per_formula_unit": {"C13H13N3O3S": 1, "CH4O": 1}, "dimensions_of_bonding": 0, "is_polar": false, "nearest_neighbours_Å": {"H–O": 0.98, "H–N": 1.02, "C–H": 1.08, "C–O": 1.22, "C–N": 1.29, "C–C": 1.37, "C–S": 1.7}, "neighbours": {"C1 and C7": "1 O at 1.35 Å and 2 C at 1.38 to 1.41 Å", "C2 and C14": "3 H at 1.09 to 1.10 Å and 1 O at 1.42 to 1.43 Å", "C3, C5, C11 and C12": "1 H at 1.08 Å and 2 C at 1.37 to 1.41 Å (C–C–C 118 to 122°)", "C4 and C8": "3 C at 1.37 to 1.47 Å", "C6": "1 N at 1.29 Å and 2 C at 1.47 and 1.49 Å", "C9": "2 O at 1.22 and 1.38 Å and 1 C at 1.45 Å", "C10": "2 N at 1.33 and 1.35 Å (118° apart) and 1 S at 1.70 Å", "C13": "3 H (1 at 1.08, 1 at 1.09 and 1 at 1.10 Å) and 1 C at 1.49 Å", "H1 and H16": "1 N at 1.02 Å, facing 1 S at 2.39 to 2.49 Å (N–H···S 154 to 163°)", "H2, H3, H4, H5, H6, H7, H8, H9, H10, H11, H13, H14 and H15": "1 C at 1.08 to 1.10 Å", "H12": "1 N at 1.02 Å, facing 1 O at 2.34 Å (N–H···O 154°)", "H17": "1 O at 0.98 Å, facing 1 S at 2.29 Å (O–H···S 162°)", "O1 and O2": "2 C at 1.35 to 1.43 Å (117 to 123° apart)", "O3": "1 C at 1.22 Å", "O4": "1 H at 0.98 Å and 1 C at 1.42 Å", "N1": "1 H at 1.02 Å, 1 C at 1.35 Å and 1 N at 1.36 Å (C–N–N 119°)", "N2": "1 C at 1.29 Å and 1 N at 1.36 Å (C–N–N 118°)", "N3": "2 H at 1.02 Å (118° apart) and 1 C at 1.33 Å", "S": "1 C at 1.70 Å"}, "lowest_mixture_of_other_formulas": [{"formula": "C", "share_of_atoms": 0.346}, {"formula": "(NH4)2S", "space_group": "Fm-3m", "share_of_atoms": 0.282, "formation_energy_eV_per_atom": -0.377, "structure_is_from": "OQMD"}, {"formula": "(NH4)2CO3·H2O", "space_group": "Pnma", "share_of_atoms": 0.218, "formation_energy_eV_per_atom": -0.855, "structure_is_from": "OQMD"}, {"formula": "H2O", "space_group": "R-3", "share_of_atoms": 0.154, "formation_energy_eV_per_atom": -1.067, "structure_is_from": "the Materials Project"}], "energy_above_that_mixture_meV_per_atom": 229}, "structure": {"cell": {"a": 8.203, "b": 8.661, "c": 11.997, "alpha": 100.14, "beta": 106.6, "gamma": 112.6}, "sites": [["C", "2i", 0.0737, 0.2118, 0.1322], ["C", "2i", 0.0871, 0.9502, 0.391], ["C", "2i", 0.0835, 0.1353, 0.2244], ["C", "2i", 0.082, 0.3707, 0.9489], ["C", "2i", 0.0818, 0.7732, 0.066], ["C", "2i", 0.0933, 0.4468, 0.8497], ["C", "2i", 0.0821, 0.0087, 0.7885], ["C", "2i", 0.0934, 0.8516, 0.9731], ["C", "2i", 0.241, 0.4507, 0.0671], ["C", "2i", 0.239, 0.5519, 0.4086], ["C", "2i", 0.2548, 0.0729, 0.8912], ["C", "2i", 0.2592, 0.9969, 0.9825], ["C", "2i", 0.2802, 0.5463, 0.8398], ["C", "2i", 0.3881, 0.9425, 0.6521], ["H", "2i", 0.0437, 0.5124, 0.6457], ["H", "2i", 0.0519, 0.8555, 0.4398], ["H", "2i", 0.1445, 0.0843, 0.4528], ["H", "2i", 0.1925, 0.9411, 0.3549], ["H", "2i", 0.2181, 0.1866, 0.3014], ["H", "2i", 0.2057, 0.8306, 0.1518], ["H", "2i", 0.2915, 0.4646, 0.7645], ["H", "2i", 0.2372, 0.8576, 0.6327], ["H", "2i", 0.2922, 0.6683, 0.8206], ["H", "2i", 0.4006, 0.5793, 0.923], ["H", "2i", 0.3801, 0.1848, 0.897], ["H", "2i", 0.3791, 0.6508, 0.3043], ["H", "2i", 0.3882, 0.0487, 0.0646], ["H", "2i", 0.4026, 0.9542, 0.5654], ["H", "2i", 0.43, 0.073, 0.7122], ["H", "2i", 0.5113, 0.6142, 0.4293], ["H", "2i", 0.453, 0.7523, 0.668], ["O", "2i", 0.0892, 0.0977, 0.7071], ["O", "2i", 0.2355, 0.3534, 0.147], ["O", "2i", 0.38, 0.5956, 0.1065], ["O", "2i", 0.4906, 0.1226, 0.2859], ["N", "2i", 0.0718, 0.532, 0.3302], ["N", "2i", 0.0705, 0.5878, 0.231], ["N", "2i", 0.3957, 0.6312, 0.387], ["S", "2i", 0.2423, 0.4754, 0.5303]], "relaxed_in": "r²SCAN+rVV10", "before_relaxation": {"source": "a measured one from the Crystallography Open Database", "space_group": "P-1", "cell": {"a": 8.37, "b": 8.898, "c": 12.467, "alpha": 97.41, "beta": 106.01, "gamma": 113.67}, "sites": [["C", "2i", 0.0578, 0.2082, 0.1135], ["C", "2i", 0.0579, 0.9484, 0.3704], ["C", "2i", 0.0645, 0.1317, 0.2028], ["C", "2i", 0.0722, 0.37, 0.9355], ["C", "2i", 0.0865, 0.7699, 0.0759], ["C", "2i", 0.0881, 0.4485, 0.8392], ["C", "2i", 0.0976, 0.0108, 0.8075], ["C", "2i", 0.1006, 0.8509, 0.9863], ["C", "2i", 0.2282, 0.4431, 0.046], ["C", "2i", 0.229, 0.5278, 0.4007], ["C", "2i", 0.2599, 0.072, 0.9044], ["C", "2i", 0.2612, 0.9945, 0.9925], ["C", "2i", 0.2734, 0.5385, 0.8259], ["C", "2i", 0.3892, 0.9413, 0.6436], ["H", "2i", 0.021, 0.512, 0.645], ["H", "2i", 0.0312, 0.8725, 0.4185], ["H", "2i", 0.1017, 0.063, 0.4146], ["H", "2i", 0.1525, 0.9419, 0.3435], ["H", "2i", 0.1733, 0.1735, 0.2676], ["H", "2i", 0.1889, 0.8133, 0.1448], ["H", "2i", 0.264, 0.4912, 0.7494], ["H", "2i", 0.2666, 0.8689, 0.6417], ["H", "2i", 0.3079, 0.6578, 0.8374], ["H", "2i", 0.3667, 0.5242, 0.8823], ["H", "2i", 0.3677, 0.1658, 0.9094], ["H", "2i", 0.369, 0.611, 0.308], ["H", "2i", 0.3699, 0.0375, 0.0575], ["H", "2i", 0.383, 0.9503, 0.5668], ["H", "2i", 0.4356, 0.0526, 0.694], ["H", "2i", 0.468, 0.587, 0.41], ["H", "2i", 0.4734, 0.7793, 0.6395], ["O", "2i", 0.1087, 0.0999, 0.7269], ["O", "2i", 0.2183, 0.3484, 0.1255], ["O", "2i", 0.3652, 0.579, 0.0774], ["O", "2i", 0.4907, 0.1283, 0.3153], ["N", "2i", 0.0686, 0.5176, 0.3305], ["N", "2i", 0.0687, 0.5744, 0.233], ["N", "2i", 0.3763, 0.5887, 0.3698], ["S", "2i", 0.2333, 0.4599, 0.522]]}}, "measured": ["The calculation began from the structure of COD 7229876 (Kalaiarasi et al., RSC Advances, 2018, doi:10.1039/C7RA12104K)."], "notes_on_the_results": {"notes": ["DFT reaches this structure both by itself and after a learned potential has taken the relaxation's first steps. No distortion of lower symmetry was looked for, except any that an order of spins or orbitals brings, so the crystal may be unstable against one.", "Its volume ends 9% smaller than in the measured structure from which it began. The calculation leaves out thermal and zero-point expansion.", "The strongest bonds, judged by their lengths, form separate C₁₃H₁₃O₃N₃S and CH₄O groups, and the shortest contact between those is H–O at 2.17 Å. That joins two of one kind of part, and not parts of different kinds. Between atoms other than H it is O–N at 2.96 Å.", "No moments survive from a start with parallel spins.", "The band gap is indirect, from the zone-boundary point k = (0.5, 0, −0.5) to the zone-boundary point k = (0.5, −0.5, 0). The least direct gap lies at a point near k = (0.3, 0.2, −0.37). Here k is in the reciprocal axes of the conventional cell."]}, "run_times": {"relaxation_and_ground_state": ["The learned potential PET-MAD, first guess at the structure, which DFT may not use (78 atoms): 90 s on 4 vCPUs (AMD EPYC).", "r²SCAN+rVV10 single point, 2 runs (78 atoms, 12 k-points, spin-polarised): 10 to 27 s each on 16 vCPUs.", "r²SCAN+rVV10 relaxation, 5 runs (78 atoms): from 10 s (18 k-points, 2 steps) to 62 s (12 k-points, 15 steps) on 16 vCPUs, summing to 3.0 min.", "r²SCAN+rVV10 single point with band energies, 3 runs (78 atoms, 18 k-points): from 13 s (bands at 30 k-points) to 42 s (bands at 45 k-points) on 16 vCPUs, summing to 79 s.", "Together these used 84 vCPU-minutes."]}}